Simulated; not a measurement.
{"formula": "Sn5GeCl12", "space_group": "C2/m", "property": "relaxed structure and formation energy", "method": {"name": "r²SCAN+rVV10", "program": "dft", "known_error": "On layered crystals in our tests, it missed measured formation enthalpies by 0.08 eV per atom and volumes by 1.9% on average. Its competing phases and elements may have used any of our builds. Put on one zero, their energies agreed within 0.13 meV per atom in nine of ten, but about one magnetic run in fifty ended in another state."}, "notes": ["The values with spin–orbit coupling rest on a further run, with no atom moved. All the others leave it out.", "The hull is built from a list of measured and predicted phases of these elements, in the same method. Most of those were relaxed by a learned potential and then loosely by DFT, which in a few left the potential's cell as it was.", "A label such as Sn1 counts that element's sites, in the structure's order.", "The formation energy is relative to grey Sn, diamond Ge and Cl₂ molecules.", "Our list of phases has no other structure of this formula, so none was compared.", "The gap of a halide in r²SCAN+rVV10 is typically 25 to 35% too narrow, by our tests."], "caution": "Some of these results are doubtful; see the notes after them.", "structure": {"cell": {"a": 7.258, "b": 12.571, "c": 11.57, "beta": 102.08}, "sites": [["Sn", "2a", 0, 0, 0], ["Sn", "4g", 0, 0.3329, 0], ["Sn", "4h", 0, 0.1667, 0.5], ["Ge", "2d", 0, 0.5, 0.5], ["Cl", "4i", 0.2261, 0, 0.6257], ["Cl", "4i", 0.3797, 0, 0.1301], ["Cl", "8j", 0.2, 0.3423, 0.6264], ["Cl", "8j", 0.1231, 0.1651, 0.8646]], "relaxed_in": "r²SCAN+rVV10", "before_relaxation": {"source": "a calculated one from the Alexandria database", "space_group": "C2/m", "cell": {"a": 7.314, "b": 12.726, "c": 13.14, "beta": 90}, "sites": [["Sn", "2a", 0, 0, 0], ["Sn", "4g", 0, 0.3334, 0], ["Sn", "4h", 0, 0.1667, 0.5], ["Ge", "2d", 0, 0.5, 0.5], ["Cl", "4i", 0.1832, 0, 0.6102], ["Cl", "4i", 0.3338, 0, 0.1157], ["Cl", "8j", 0.1576, 0.342, 0.6103], ["Cl", "8j", 0.1659, 0.1668, 0.884]]}}, "values": {"formation_energy_eV_per_atom": -1.075, "energy_above_hull_meV_per_atom": 101, "cohesive_energy_eV_per_atom": 3.14, "band_gap_eV": 2.49, "density_g_per_cm3": 3.51, "volume_Å3_per_atom": 28.67, "magnetic_order": "none", "formation_energy_with_spin_orbit_eV_per_atom": -1.065, "band_gap_with_spin_orbit_eV": 2.45, "dimensions_of_bonding": 2, "is_polar": false, "nearest_neighbours_Å": {"Ge–Cl": 2.7, "Sn–Cl": 2.83}, "neighbours": {"Sn1, Sn2 and Sn3": "6 Cl at 2.83 to 2.88 Å [SnCl₆ octahedron, angles 79 to 97°]", "Ge": "6 Cl at 2.70 Å [GeCl₆ octahedron, angles 85 to 95°]", "Cl1 and Cl3": "1 Ge at 2.70 Å and 2 Sn at 2.86 to 2.87 Å", "Cl2": "3 Sn (2 at 2.83 and 1 at 2.85 Å)", "Cl4": "3 Sn (2 at 2.85 and 1 at 2.88 Å)"}, "lowest_mixture_of_other_formulas": [{"formula": "SnCl2", "space_group": "Pnma", "share_of_atoms": 0.833, "formation_energy_eV_per_atom": -1.218, "structure_is_from": "the Materials Project"}, {"formula": "GeCl4", "space_group": "P2_1/c", "share_of_atoms": 0.139, "formation_energy_eV_per_atom": -1.155, "structure_is_from": "the Materials Project"}, {"formula": "Ge", "share_of_atoms": 0.028}], "energy_above_that_mixture_meV_per_atom": 101}, "notes_on_the_results": {"notes": ["DFT reaches this structure both by itself and after a learned potential has taken the relaxation's first steps. No distortion of lower symmetry was looked for, except any that an order of spins or orbitals brings, so the crystal may be unstable against one.", "Through their 6 Cl, Sn1 and Sn2 each share edges with 6 Sn. Through its 6 Cl, Sn3 shares edges with 3 Sn and 3 Ge. Through its 6 Cl, Ge shares edges with 6 Sn.", "The strongest bonds, judged by their lengths, form layers, and the shortest contact between those is Cl–Cl at 3.58 Å.", "No moments survive from a start with parallel spins.", "Whether the band gap is direct is left open, since the calculated cell is nearly 3 copies of a smaller one, whose bands it folds together."]}, "run_times": {"relaxation_and_ground_state": ["The learned potential PET-MAD, first guess at the structure, which DFT may not use (18 atoms): 17 s on 4 vCPUs (Intel Xeon).", "r²SCAN+rVV10 single point, 2 runs (18 atoms, spin-polarised): 12 s (16 k-points) and 13 s (24 k-points) on 16 vCPUs (Intel Xeon).", "r²SCAN+rVV10 single point (18 atoms, 12 k-points): 19 s on 4 vCPUs (Intel Xeon).", "r²SCAN+rVV10 relaxation, 4 runs (18 atoms): from 11 s (12 k-points, 4 steps) to 17 s (75 k-points, 2 steps) on 16 vCPUs (Intel Xeon), summing to 58 s.", "r²SCAN+rVV10 single point with band energies, 2 runs (18 atoms, 24 k-points): 12 s (bands at 13 k-points) and 28 s (bands at 67 k-points) on 16 vCPUs (Intel Xeon).", "r²SCAN+rVV10+SOC single point with band energies (18 atoms, 12 k-points, bands at 10 k-points): 14 s on 16 vCPUs (Intel Xeon).", "Together these used 39 vCPU-minutes."]}}